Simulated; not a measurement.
{"formula": "Mg3TeSe2", "space_group": "Cc", "property": "point defect", "of": {"defect": "Li on Mg's site", "site": ["Mg", "4a", 0.0262, 0.239, 0.5018]}, "method": {"name": "HSE06 supercell at one k-point, with the atoms held where r²SCAN+rVV10 left them after a search in PBEsol, and corrected for its size", "program": "VASP 6.6.1, with our DFT code for the band gap and the permittivities, and pydefect 0.10.1 for the correction", "known_error": "Only two deep acceptors' levels were checked, which were 0.06 and 0.13 eV deeper than measured; it binds localised holes less deeply than our study in r²SCAN, by up to 2 eV in the widest gaps."}, "notes": ["Only the nearest neighbours are listed, so longer bonds may be left out.", "The remaining notes are on the crystal's structure and ground state.", "The gap in r²SCAN+rVV10 is typically 20 to 30% too narrow, by our tests.", "With spin–orbit coupling a gap in r²SCAN+rVV10 is usually too narrow, so it needn't be nearer the real one than the gap without."], "caution": "Some of these results are doubtful; see the notes after them.", "structure": {"cell": {"a": 7.461, "b": 12.939, "c": 7.452, "beta": 109.3}, "sites": [["Mg", "4a", 0, 0.0824, 0], ["Mg", "4a", 0.0262, 0.239, 0.5018], ["Mg", "4a", 0.031, 0.4057, 0.0222], ["Te", "4a", 0.3934, 0.086, 0.1308], ["Se", "4a", 0.3928, 0.2544, 0.6339], ["Se", "4a", 0.3947, 0.4175, 0.1332]], "relaxed_in": "r²SCAN+rVV10", "starting_structure": "a calculated one from the Alexandria database"}, "values": {"host_band_gap_eV": 3.24, "stable_charges": [0, -1], "further_charges_may_be_stable": true, "transition_levels": [{"charges": "0/-1", "above_valence_band_eV": 0.65, "below_conduction_band_eV": 2.6}]}, "ground_state": {"method": "r²SCAN+rVV10", "program": "our DFT code", "energy_above_hull_meV_per_atom": 27, "magnetic_order": "none"}, "notes_on_the_results": {"notes": ["Charges from +1 to −1 were calculated, in a supercell of 48 atoms whose images lie 11.4 Å apart. There, at one mean-value k-point, away from Γ, VASP relaxed ten defect structures with PBEsol, and then, with r²SCAN+rVV10, the best at each charge that the defect held. A relaxation stops, often at its first step in the second functional, once it is predicted to gain under 4 meV more in the first or 8 meV in the second, and that gain is counted. One that runs out of steps may have up to 50 meV left. The size correction (after Kumagai and Oba) uses a static permittivity of 6.9 to 7.0 by axis. Of three sites it is on the one that is lowest at a charge of −1, by 0.01 and 0.02 eV in PBEsol. Its other charges were started only there, and on another site its levels may differ.", "VASP then ran HSE06 on three of the defect's structures and on the perfect cell, with the atoms held. Those are the states that were stable in r²SCAN or might become so, and the hybrid hasn't tested any other charge. The valence-band top is the perfect cell's highest level, moved by r²SCAN's step from its k-point to the true top, and the gap of 3.2 eV is HSE06's by our DFT code. These values leave out spin–orbit coupling, which narrows the ground state's gap by 0.13 eV.", "As the Fermi level rises through the gap, the defect's charge goes from 0 to −1. (0/−1) lies 0.65 eV above the valence-band top and 2.60 eV below the conduction-band bottom. No positive state was found to be stable in the gap (but no starting structure put a second hole into the first one's distortion).", "Counting from the valence-band top, the study from r²SCAN+rVV10's energies, in the same gap, has (0/−1) at 1.10 eV. That study's energy at a charge of 0 isn't plain r²SCAN's, whose self-interaction tends to spread a carrier. The trapped hole's energy is taken from its orbital, as calculated in the same structure without that carrier.", "At a charge of −1, it has 3 Se at 2.52 to 2.58 Å and 1 Te at 2.73 Å, where Mg had 3 Se at 2.59 Å and 1 Te at 2.77 Å. At a charge of 0, with one unpaired electron and 64% of the atoms' spin on one Te, it has 3 Se at 2.48 to 2.52 Å, where Mg had 3 Se at 2.59 Å and 1 Te at 2.77 Å (of which 1 Te is now 3.30 Å away).", "With self-interaction taken out, the study in r²SCAN traps a hole 1.10 eV from the valence-band top, at a charge of 0. Methods can differ by half an eV or more on such a carrier, even on one structure.", "HSE06 often makes so wide a gap too narrow, by a few tenths of an eV or, in the widest, by over 2 eV, so levels may lie further from one edge or both than is given, and one just inside the true gap may be missed."]}, "run_times": {"this_property": ["Our DFT code, r²SCAN single point, 2 runs (12 atoms): 14 s (3×3×3 k-mesh) and 37 s (5×5×5 k-mesh) on 4 vCPUs (AMD EPYC).", "Our DFT code, r²SCAN single point with band energies (12 atoms, 3×3×3 k-mesh, bands at 77 k-points): 17 s on 16 vCPUs (AMD EPYC).", "Our DFT code, r²SCAN single point with band energies, 2 runs (12 atoms): 19 s (3×3×3 k-mesh, bands at 10 k-points) and 27 s (4×4×4 k-mesh, bands at 4 k-points) on 4 vCPUs (AMD EPYC).", "Our DFT code, HSE06 single point with band energies (12 atoms, 3×3×3 k-mesh, bands at 2 k-points): 2.1 min on 16 vCPUs (AMD EPYC).", "Our DFT code, r²SCAN DFPT Γ-point phonons, permittivity and Born charges with their ground state (12 atoms, 3×3×3 k-mesh, further k-points of its own for the field's response): 74 s on 16 vCPUs (AMD EPYC).", "pydefect, finite-size charge corrections, 17 runs: 2 to 4 s each on 4 vCPUs (AMD EPYC), summing to 47 s.", "Its runs, timed or not, include those on the perfect crystal, and the semilocal search for the defect's structures."]}}